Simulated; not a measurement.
{"formula": "La6RuPd2", "space_group": "P2_1/c", "property": "relaxed structure and formation energy", "method": {"name": "r²SCAN", "program": "dft", "known_error": "On alloys and other crystals with few anions or none in our tests, it missed measured formation enthalpies by 0.05 eV per atom and volumes by 1.5% on average. Its competing phases and elements may have used any of our builds. Put on one zero, their energies agreed within 0.13 meV per atom in nine of ten, but about one magnetic run in fifty ended in another state."}, "notes": ["The hull is built from a list of measured and predicted phases of these elements, in the same method. Most of those were relaxed by a learned potential and then loosely by DFT, which in a few left the potential's cell as it was.", "In our tests the cohesive energies of 22 transition metals missed by 0.4 eV per atom on average, and a compound carries its elements' errors in proportion.", "The states at the Fermi level are averaged over about 0.1 eV.", "A label such as La1 counts that element's sites, in the structure's order.", "The formation energy is relative to double hcp La, hcp Ru and fcc Pd (ferromagnetic in r²SCAN, unlike the real metal; the moments lower that metal by about 10 meV per Pd atom).", "Our list of phases has no other structure of this formula, so none was compared."], "values": {"formation_energy_eV_per_atom": -0.475, "energy_above_hull_meV_per_atom": 36, "cohesive_energy_eV_per_atom": 4.71, "band_gap_eV": 0.0, "states_at_fermi_level_per_eV_per_atom": 1.01, "unenhanced_sommerfeld_coefficient_mJ_per_K2_per_mol_of_atoms": 2.37, "density_g_per_cm3": 6.77, "volume_Å3_per_atom": 31.27, "magnetic_order": "none", "kind_of_order_is_decided_in_this_method": false, "dimensions_of_bonding": 3, "is_polar": false, "nearest_neighbours_Å": {"La–Ru": 2.77, "La–Pd": 2.97}, "neighbours": {"La1": "1 Ru at 2.81 Å, 2 Pd at 2.99 and 3.04 Å and 11 La at 3.86 to 4.21 Å", "La2": "1 Ru at 2.82 Å, 2 Pd at 3.02 and 3.16 Å and 11 La at 3.84 to 4.10 Å", "La3": "1 Ru at 2.77 Å, 3 Pd (1 at 2.97, 1 at 3.20 and 1 at 3.47 Å) and 9 La at 3.84 to 4.03 Å", "Ru": "6 La (2 at 2.77, 2 at 2.81 and 2 at 2.82 Å) [octahedron]", "Pd": "7 La at 2.97 to 3.47 Å"}, "lowest_mixture_of_other_formulas": [{"formula": "La4Ru", "space_group": "I4_1/amd", "share_of_atoms": 0.556, "formation_energy_eV_per_atom": -0.244, "structure_is_from": "Alexandria"}, {"formula": "LaPd", "space_group": "Cmcm", "share_of_atoms": 0.444, "formation_energy_eV_per_atom": -0.844, "structure_is_from": "the Materials Project"}], "energy_above_that_mixture_meV_per_atom": 36}, "structure": {"cell": {"a": 6.944, "b": 7.6, "c": 12.341, "beta": 120.21}, "sites": [["La", "4e", 0.0918, 0.0485, 0.2472], ["La", "4e", 0.2462, 0.6836, 0.0747], ["La", "4e", 0.3886, 0.1826, 0.0667], ["Ru", "2a", 0, 0, 0], ["Pd", "4e", 0.3278, 0.1108, 0.7737]], "relaxed_in": "r²SCAN", "before_relaxation": {"source": "a calculated one from the Alexandria database", "space_group": "P2_1/c", "cell": {"a": 6.887, "b": 7.659, "c": 12.305, "beta": 120.44}, "sites": [["La", "4e", 0.0955, 0.0438, 0.2491], ["La", "4e", 0.2393, 0.6809, 0.0718], ["La", "4e", 0.3944, 0.1824, 0.0667], ["Ru", "2a", 0, 0, 0], ["Pd", "4e", 0.3279, 0.1142, 0.7694]]}}, "notes_on_the_results": {"notes": ["DFT reaches this structure both by itself and after a learned potential has taken the relaxation's first steps. No distortion of lower symmetry was looked for, except any that an order of spins or orbitals brings, so the crystal may be unstable against one.", "No lower state came from starting with parallel or opposed spins.", "Without a learned potential's first steps, moments of up to 0.05 μB survive, but gain under 1 meV per atom."]}, "run_times": {"relaxation_and_ground_state": ["The learned potential PET-MAD, first guess at the structure, which DFT may not use (18 atoms): 18 s on 4 vCPUs (Intel Xeon).", "r²SCAN single point, 2 runs (18 atoms, 24 k-points, spin-polarised): 1.9 to 3.0 min each on 4 vCPUs (Intel Xeon).", "r²SCAN single point, 33 runs (18 atoms): from 15 s (60 k-points, light settings) to 4.2 min (168 k-points, spin-polarised) on 16 vCPUs, summing to 47 min.", "r²SCAN relaxation, 3 runs (18 atoms): from 47 s (72 k-points, 6 steps) to 3.6 min (72 k-points, spin-polarised, 5 steps) on 16 vCPUs (Intel Xeon), summing to 5.3 min.", "r²SCAN single point with band energies (18 atoms, 90 k-points, bands at 136 k-points): 58 s on 16 vCPUs (Intel Xeon).", "Together these used 15 vCPU-hours."]}}